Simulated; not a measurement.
{"formula": "Ca6As3P", "space_group": "P2_1/c", "property": "orbital make-up of the electronic states", "method": {"name": "r²SCAN+rVV10, with Löwdin's projections of the states", "program": "our DFT code", "known_error": "In our tests on 61 crystals, our DFT code and VASP agreed within 0.05 eV on a centre and 1 point on a share nine times in ten, but another choice of orbitals often changes a share by 10 to 60% of itself, and typically moves a centre by 0.1 eV, or by 0.3 for an early metal's d and 0.7 for a metal's p."}, "notes": ["Our DFT code projects the states on free atoms' orbitals, made orthogonal by Löwdin's method, and our own script averages over energy, so counts and shares are approximate.", "A shell's centre is the mean energy of the middle 80% of its filled states, over all its element's atoms, and its marks are the means around their 10% and 90% points. Its count includes its share of the bonds, so a formally empty shell has one too.", "Energies are from the valence-band top, and states are counted down to −17 eV. A shell may have gaps between its marks, so its centre is a mean and needn't be a level. Weight in a distant band can pull a mark far out, and the centre too.", "The shares of the highest filled and the lowest empty state are means over any states that are degenerate with them. Those within 0.3 eV can differ, since a flatter band nearby can outweigh that state.", "The rest of the states lies in shells that aren't named, such as most elements' outer s, or in no orbital, as between the atoms. At the lowest empty state it is so large that the named shells are a poor description. Most metals' empty p shells aren't projected on, so their neighbours' counts and shares take in part of that weight.", "The empty d shell of Ca is projected on for the shares, and not for the counts.", "The d shell of Ca is wide enough to take in part of the neighbours' states, so its weight in the filled states can be too high.", "The remaining notes are on the crystal's structure and ground state.", "The gap in r²SCAN+rVV10 is typically 20 to 30% too narrow, by our tests."], "values": {"filled_shells": {"As 4s": {"electrons_per_atom": 1.8, "centre_eV": -9.16, "lower_mark_eV": -9.5, "upper_mark_eV": -8.7}, "As 4p": {"electrons_per_atom": 5.0, "centre_eV": -1.03, "lower_mark_eV": -2.1, "upper_mark_eV": -0.3}, "P 3p": {"electrons_per_atom": 5.0, "centre_eV": -1.27, "lower_mark_eV": -2.2, "upper_mark_eV": -0.4}}, "shares_within_0.3_eV_of_the_valence_band_top_percent": {"As 4p": 65, "Ca 3d": 22, "P 3p": 10, "the rest": 3}, "shares_within_0.3_eV_of_the_conduction_band_bottom_percent": {"Ca 3d": 67, "As 4p": 2, "As 4s": 2, "the rest": 29}, "shares_of_the_highest_filled_state_percent": {"As 4p": 65, "Ca 3d": 23, "P 3p": 10, "the rest": 1}, "shares_of_the_lowest_empty_state_percent": {"Ca 3d": 31, "As 4s": 16, "As 4p": 3, "the rest": 49}}, "structure": {"cell": {"a": 7.226, "b": 7.651, "c": 12.611, "beta": 124.7}, "sites": [["Ca", "4e", 0.1183, 0.186, 0.4295], ["Ca", "4e", 0.2369, 0.6935, 0.4225], ["Ca", "4e", 0.4001, 0.078, 0.2528], ["As", "2a", 0, 0, 0], ["As", "4e", 0.2233, 0.0725, 0.7474], ["P", "2d", 0.5, 0, 0.5]], "relaxed_in": "r²SCAN+rVV10", "starting_structure": "a calculated one from the Alexandria database"}, "ground_state": {"method": "r²SCAN+rVV10", "program": "our DFT code", "energy_above_hull_meV_per_atom": 55, "magnetic_order": "none"}, "run_times": {"this_property": ["Our DFT code, r²SCAN+rVV10 single point with density of states, 2 runs (20 atoms, 48 k-points, 384-point k-mesh for the density of states): 71 to 75 s each on 16 vCPUs (AMD EPYC).", "Of these, the runs added for the analysis of the shells (methods run: r²SCAN+rVV10) used 19 vCPU-minutes.", "Of these, the runs added for the analysis of the band edges (methods run: r²SCAN+rVV10) used 20 vCPU-minutes.", "A calculation may also rest on runs that weren't added for it."]}}